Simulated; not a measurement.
{"formula": "VS3", "space_group": "P2_1/m", "property": "electronic permittivity and Born charges", "method": {"name": "HSE06 perturbation theory, with the ions held, on the structure from r²SCAN+rVV10, in its magnetic order and averaged over that order's domains", "program": "dft", "known_error": "In our tests of HSE06 on 15 magnetic insulators, beside four in which it gave no value or didn't finish, the electronic permittivity was typically 6% from the measured one, and no crystal's mean error was much over 10%, except in two compounds of Eu, whose values were 20 and 51% too high, but no tested crystal was made of layers or chains."}, "notes": ["The indices and the reflectance, at normal incidence, hold well below the gap and above the vibrations, and the polarisability is by Clausius and Mossotti's relation. A single permittivity is a mean over directions, and the single index and the reflectance follow from the mean electronic permittivity. The principal indices are listed lowest first, and the birefringence is their spread.", "Tensors have x along a and y in the plane of a and b, and a Born tensor is that of the atom at its site's listed position, with a row for each direction of the field. An element's sites are numbered in the structure's order.", "The structure's stability wasn't tested in HSE06.", "The remaining notes are on the crystal's structure and ground state.", "Without a U, the gap in r²SCAN+rVV10 of a compound with moments on an open d shell can be several times too narrow.", "r²SCAN+rVV10 can choose the wrong magnetic order, or give one to a crystal that really has none."], "caution": "Some of these results are doubtful; see the notes after them.", "values": {"electronic_permittivity": 9.45, "refractive_index": 3.07, "principal_refractive_indices": [2.484, 3.304, 3.357], "birefringence": 0.872, "reflectance_below_the_gap": 0.259, "electronic_polarisability_Å3_per_formula_unit": 12.5, "electronic_permittivity_tensor": [[10.9, 0, -0.04], [0, 11.3, 0], [-0.04, 0, 6.17]], "born_charges_e": [{"site": "V", "mean": 1.63, "tensor": [[1.74, 0, 0.04], [0, 2.37, 0], [0.01, 0, 0.77]]}, {"site": "S1", "mean": -0.31, "tensor": [[-0.1, 0, -0.2], [0, -0.8, 0], [-0.96, 0, -0.03]]}, {"site": "S2", "mean": -0.32, "tensor": [[0.1, 0, 0.18], [0, -0.92, 0], [0.98, 0, -0.16]]}, {"site": "S3", "mean": -0.99, "tensor": [[-1.74, 0, -0.02], [0, -0.65, 0], [-0.02, 0, -0.59]]}]}, "structure": {"cell": {"a": 4.859, "b": 3.341, "c": 8.851, "beta": 97.57}, "sites": [["V", "2e", 0.2143, 0.25, 0.3495], ["S", "2e", 0.0349, 0.25, 0.8182], ["S", "2e", 0.6263, 0.25, 0.8242], ["S", "2e", 0.7382, 0.25, 0.4535]], "relaxed_in": "r²SCAN+rVV10", "starting_structure": "a calculated one from the Alexandria database"}, "ground_state": {"method": "r²SCAN+rVV10", "program": "dft", "energy_above_hull_meV_per_atom": 23, "magnetic_order": "antiferromagnetic"}, "notes_on_the_results": {"notes": ["Those differ slightly, which adds to the error of any difference between the runs, and can by itself fail a check.", "The field's first k-mesh was too coarse, so HSE06's response is from a finer one.", "Light that passes straight through the layers has indices of 3.304 and 3.357, which differ by 0.052.", "Where the gap without exact exchange is narrow or closed, as it is here, HSE06's electronic permittivity can be far off.", "The remaining notes are on the crystal's structure and ground state.", "Learned potentials relaxed some other structures of this formula and put them higher, and DFT didn't calculate them, so one may still be lower."]}, "run_times": {"this_property": ["HSE06 single point (16 atoms, 32 k-points, spin-polarised): 45 s on 16 vCPUs (AMD EPYC).", "HSE06 DFPT permittivity and Born charges with their ground state (16 atoms, 32 k-points, spin-polarised): 41 min on 32 vCPUs (AMD EPYC).", "PBEsol+U single point, 4 runs (16 atoms, spin-polarised): from 9 s to 12 s (both of those: 32 k-points) on 4 vCPUs (AMD EPYC), summing to 41 s.", "PBEsol+U single point (16 atoms, 168 k-points, spin-polarised): 16 s on 16 vCPUs (AMD EPYC).", "PBEsol+U search for the lowest filling of the orbitals, 2 runs (16 atoms, 12 k-points, spin-polarised, light settings): 4 to 6 s each on 4 vCPUs (AMD EPYC).", "PBEsol+U single point with band energies, 3 runs (16 atoms, 168 k-points, spin-polarised): from 17 s (bands at 60 k-points) to 27 s (bands at 246 k-points) on 16 vCPUs (AMD EPYC), summing to 64 s.", "HSE06 DFPT permittivity and Born charges with their ground state (16 atoms, 120 k-points, further k-points of its own for the field's response, spin-polarised): 20 min on 32 vCPUs (AMD EPYC).", "Together these used 33 vCPU-hours."]}}